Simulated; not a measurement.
{"formula": "SmZn2Al2", "space_group": "I4/mmm", "property": "Bader charges", "method": {"name": "r²SCAN, with Bader's analysis of the density", "program": "our DFT code", "known_error": "In our tests on ten compounds of lanthanides with 4f in the core, our DFT code's charge on the lanthanide was 0.03 to 0.08 e higher than VASP's, and no other element's differed by more."}, "notes": ["A Bader charge is not an oxidation state: in a salt it's usually smaller, and in an alloy it also counts how the atoms share the space.", "Our own script averages the atoms' charges, and gives any maximum of the density on a bond between two like atoms of a non-metal or metalloid to those atoms.", "Electrons between the atoms, as in an electride, count as an atom's unless the density has a maximum there.", "The remaining notes are on the crystal's structure and ground state.", "Sm is calculated as trivalent, with its 4f electrons held in the core, so their moment and levels are left out. Its PAW file is pslibrary's, regenerated with an added f projector that was set by agreement with VASP."], "structure": {"cell": {"a": 4.134, "c": 10.87}, "sites": [["Sm", "2a", 0, 0, 0], ["Zn", "4e", 0, 0, 0.3897], ["Al", "4d", 0, 0.5, 0.25]], "relaxed_in": "r²SCAN", "starting_structure": "a calculated one from the Materials Project"}, "values": {"mean_charges_e": {"Sm": 1.47, "Zn": -1.48, "Al": 0.75}, "mean_basin_volumes_Å3": {"Sm": 19.8, "Zn": 22.7, "Al": 13.8}}, "ground_state": {"method": "r²SCAN", "program": "our DFT code", "energy_above_hull_meV_per_atom": 0, "magnetic_order_without_4f_moments": "none"}, "run_times": {"this_property": ["Our DFT code, r²SCAN single point with Bader charges (5 atoms, 972 k-points): 15 s on 4 vCPUs (AMD EPYC)."]}}